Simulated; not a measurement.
{"subject": "Diffusion of one Sb adatom at an A step (with a square microfacet) of Rh(111)", "series": ["Adatoms at an A step (with a square microfacet) of Rh(111), in which the adatom changes", "Sb adatoms at an A step (with a square microfacet) of metals' close-packed faces, in which the substrate's metal changes"], "substrate": "The cell has Rh₈₀ and one adatom, in 10.69 × 11.02 Å at 90°, and is 24.1 Å high. It was cut from the fcc crystal (a = 3.780 Å in PBEsol), with close-packed rows along x, and its lowest 40 atoms are held. The slab is the vicinal (3 2 2) face, whose straight steps have no kinks and lie only four or five rows apart. The clean slab was relaxed in each semilocal method, also from one random shake, which found nothing lower by over 0.02 eV. No other reconstruction was tried, whatever the real face does.", "method": {"PBEsol": "Plane-wave PAW in the DFT code, with a cutoff of 420 eV (the middle of a smooth one), 3 × 3 k-points centred on Γ, Gaussian smearing of 0.15 eV extrapolated to zero, and a dipole correction. Sites and saddles were run without spin, unless a test of each found a lower magnetic state. Each site and saddle is converged to 0.03 eV/Å on DFT's own forces, and each saddle's DFT curvature along its path is negative or nearly zero, unless a doubt says otherwise. Forces had an SCF tolerance of 1e-6 eV an atom, which is looser than the default. Each energy had the default, and the program's search for lower electronic states. In a magnetic slab that search keeps the order of the slab's moments.", "r²SCAN+rVV10": "Converged in the same way at its own lattice constant (+0.2%), with a cutoff of 450 eV. Its points began at PBEsol's, and it had no search of its own for other sites or paths.", "RPBE": "Converged in the same way at its own lattice constant (+1.9%), with a cutoff of 420 eV. Its points began at PBEsol's, and it had no search of its own for other sites or paths.", "search": "The learned potential PET-MAD-S v1.6.0, corrected to this case's 33 PBEsol points, proposed the structures. From 18 unlike places it found 7 sites and traced 5 paths between sites, and 5 exchanges with one surface atom, of which DFT followed the lowest if it came within about 0.6 eV of the hops. Every energy here is DFT's, but which sites a saddle joins, and the stability of each point in other directions, rest on that corrected potential.", "left_out": "The energies have no zero-point or thermal part, and no spin–orbit coupling. The cell is neutral, and the surface has no defects but those named."}, "known_errors": ["Against 5 measured barriers along steps, r²SCAN+rVV10's median error is 35% (0.27 eV), and against 10 measured Ehrlich–Schwoebel barriers it is 0.15 eV (120% of their mean size), with 0.68 eV the worst. PBEsol's are 39% and 136%, and RPBE's 30% and 98%. Always guessing the median measured value would err by 18% and 0.05 eV (44%), so both miss our marks. It was noticed afterwards that one measured descent probably counts from a trap at the step's brink. Counted so, r²SCAN+rVV10's median error falls to 0.10 eV (85%), which still misses. Real steps have kinks, at which descent can be easier. On flat faces, mostly of metals, r²SCAN+rVV10's barriers have a median error of 26% against 87 measurements, which misses our mark of 20%.", "Against 26 measured adsorption energies of metal atoms, nearly all on metals, r²SCAN+rVV10's median error is 26% (0.53 eV; always guessing the measured median gives 15%), and it binds too strongly in 21. That misses our mark of 10%.", "A harder search from other starts, begun on another potential, was made for 7 random cases of this sort (1 slower one had not ended, and may do worse). It changed none of 27 barriers by over 0.03 eV, and 1 more had a value in only one of the searches. Rearranged structures are only met by chance, and it met one over 0.1 eV below the usual search's lowest in none of those cases.", "In 4 random cases at steps, one more layer with a finer k-mesh and more vacuum changed barriers by a mean of 0.02 eV (4% of their mean size) and at most 0.05 eV, and adsorption energies by a mean of 0.01 eV (1% or less of their mean size) and at most 0.01 eV. It changed one case's Ehrlich–Schwoebel barriers by more, from +0.09 to -0.06 eV by a hop, and from -0.07 to -0.16 by exchange. Wider terraces weren't tried. "], "meanings": "An adsorption energy is from the clean slab and the free atom, and is negative where the atom binds. The terrace's hop runs along the step, between the first and second rows behind the edge's own. A barrier for descending counts from the lowest site at the brink, or from the terrace's if the brink has none. An Ehrlich–Schwoebel barrier is the descent's saddle less that of the terrace's hop. In an exchange the adatom takes the place of an atom of the edge, and pushes it out to the step's foot. Exchange on the terrace and along the foot isn't covered, though on some (100) faces it is the terrace's easier move.", "doubts": ["Some of these results are doubtful; see the notes after them."], "energies_eV": {"barrier for hopping on the terrace": {"PBEsol": 0.214, "r²SCAN+rVV10": 0.235, "RPBE": 0.207}, "barrier for hopping along the step's foot": {"PBEsol": 0.564, "r²SCAN+rVV10": 0.555, "RPBE": 0.511}, "barrier for descending by a hop": {"PBEsol": 0.579, "r²SCAN+rVV10": 0.569, "RPBE": 0.496}, "Ehrlich–Schwoebel barrier, by a hop": {"PBEsol": 0.456, "r²SCAN+rVV10": 0.482, "RPBE": 0.381}, "barrier for descending by exchange": {"PBEsol": 0.676, "r²SCAN+rVV10": 0.615, "RPBE": 0.577}, "Ehrlich–Schwoebel barrier, by exchange": {"PBEsol": 0.553, "r²SCAN+rVV10": 0.528, "RPBE": 0.462}, "energy at the step's foot, from the terrace": {"PBEsol": -1.05, "r²SCAN+rVV10": -1.002, "RPBE": -0.827}, "adsorption energy at the step's foot": {"PBEsol": -6.04, "r²SCAN+rVV10": -5.806, "RPBE": -4.808}}, "agreement_between_methods": ["The barrier for hopping along the step's foot spans 0.053 eV among these 3 methods, or 10% of their mean size.", "The adsorption energy at the step's foot spans 1.232 eV among these 3 methods, or 22% of their mean size.", "Of descent by a hop and descent by exchange, descent by a hop is lower in PBEsol, r²SCAN+rVV10 and RPBE.", "They agree on the sign of each energy that more than one of them gives."], "rates_per_second": {"about": "At 25, 100, 250 and 400 °C, for crossing one copy of that saddle from the site that its barrier counts from, by transition-state theory with no tunnelling or recrossing. Every method takes PBEsol's prefactors, which treat the adatom alone, on a held slab, as a quantum harmonic oscillator. The prefactors haven't been checked against measurements, and an error of 0.1 eV in a barrier changes a rate 49-fold at 25 °C and 5.6-fold at 400 °C.", "hopping on the terrace": {"prefactor": "2.0e12, 2.0e12, 2.0e12, 2.0e12 (from vibrations of 2.5, 2.6 and 5.6 THz at the site, and 3.3 and 5.6 THz across the saddle)", "PBEsol": "4.8e8, 2.5e9, 1.7e10, 4.9e10", "r²SCAN+rVV10": "2.1e8, 1.3e9, 1.1e10, 3.4e10", "RPBE": "6.3e8, 3.2e9, 2.0e10, 5.6e10", "fastest_over_slowest": "3, 2.4, 1.9, 1.6"}, "hopping along the step's foot": {"prefactor": "2.9e12, 2.9e12, 2.9e12, 2.9e12 (from vibrations of 2.8, 3.5 and 4.5 THz at the site, and 3.1 and 5.0 THz across the saddle)", "PBEsol": "8.6e2, 7.1e4, 1.1e7, 1.7e8", "r²SCAN+rVV10": "1.2e3, 9.3e4, 1.3e7, 2.0e8", "RPBE": "6.7e3, 3.7e5, 3.5e7, 4.4e8", "fastest_over_slowest": "7.9, 5.2, 3.2, 2.5"}, "descending by a hop": {"prefactor": "1.9e12, 1.9e12, 1.9e12, 1.9e12 (from vibrations of 2.4, 2.6 and 5.5 THz at the site, and 3.2 and 5.6 THz across the saddle)", "PBEsol": "3.1e2, 2.9e4, 5.0e6, 8.8e7", "r²SCAN+rVV10": "4.6e2, 3.9e4, 6.3e6, 1.0e8", "RPBE": "7.9e3, 3.8e5, 3.2e7, 3.7e8", "fastest_over_slowest": "25, 13, 6.3, 4.2"}, "descending by exchange": {"prefactor": "2.0e12, 2.0e12, 2.0e12, 2.0e12 (assumed to be that for hopping on the terrace, so these rates may be tenfold off or more)", "PBEsol": "7.4e0, 1.5e3, 6.1e5, 1.7e7", "r²SCAN+rVV10": "8.0e1, 9.8e3, 2.4e6, 4.9e7", "RPBE": "3.5e2, 3.2e4, 5.5e6, 9.5e7", "fastest_over_slowest": "47, 22, 9, 5.5"}}, "sites_and_saddles_in_PBEsol": {"terrace site": {"nearest_neighbours_A": "3 Rh at 2.56", "distance_beyond_the_edge's_row_A": -3.77, "height_over_the_edge's_row_A": 2.12, "most_displaced_atom_of_the_slab": "Rh, by 0.08 Å", "adatom's_Bader_charge_e": 0.46, "adatom's_Hirshfeld_moment_muB": 0.0, "change_in_the_work_function_eV": -0.21, "atoms_around_the_adatom_A": "Sb 0.00 0.00 0.00; Rh -1.37 0.37 -2.13; Rh 1.37 0.37 -2.13; Rh 0.00 -1.94 -1.67; Rh -2.69 -1.91 -1.72; Rh 2.70 -1.91 -1.72; Rh 0.00 2.66 -2.62"}, "saddle on the terrace": {"energy_over_the_terrace_site_eV": 0.214, "nearest_neighbours_A": "2 Rh at 2.50", "distance_beyond_the_edge's_row_A": -3.37, "height_over_the_edge's_row_A": 2.1, "most_displaced_atom_of_the_slab": "Rh, by 0.11 Å", "adatom's_Bader_charge_e": 0.44, "adatom's_Hirshfeld_moment_muB": 0.0, "change_in_the_work_function_eV": -0.21, "adatom's_rough_share_of_the_motion_along_the_path": 0.91, "atoms_around_the_adatom_A": "Sb 0.00 0.00 0.00; Rh 0.71 -1.60 -1.78; Rh -0.71 0.82 -2.25; Rh 1.98 0.73 -2.15; Rh -2.00 -1.50 -1.70; Rh -0.68 -3.76 -1.39; Rh 3.36 -1.52 -1.78; Rh -3.37 0.74 -2.23; Rh 0.66 3.04 -2.69"}, "site at the brink": {"energy_over_the_terrace_site_eV": 0.091, "nearest_neighbours_A": "2 Rh at 2.56, 1 Rh at 2.58", "distance_beyond_the_edge's_row_A": -1.43, "height_over_the_edge's_row_A": 2.1, "most_displaced_atom_of_the_slab": "Rh, by 0.07 Å", "adatom's_Bader_charge_e": 0.43, "adatom's_Hirshfeld_moment_muB": 0.0, "change_in_the_work_function_eV": -0.19, "atoms_around_the_adatom_A": "Sb 0.00 0.00 0.00; Rh -1.37 0.41 -2.12; Rh 1.37 0.41 -2.12; Rh 0.00 -1.88 -1.76; Rh -2.71 -1.83 -1.76; Rh 2.71 -1.83 -1.76; Rh 0.00 2.67 -2.60"}, "saddle of the descent by a hop": {"energy_over_the_terrace_site_eV": 0.67, "nearest_neighbours_A": "2 Rh at 2.47", "distance_beyond_the_edge's_row_A": 1.01, "height_over_the_edge's_row_A": 1.86, "most_displaced_atom_of_the_slab": "Rh, by 0.06 Å", "adatom's_Bader_charge_e": 0.4, "adatom's_Hirshfeld_moment_muB": 0.0, "change_in_the_work_function_eV": -0.2, "adatom's_rough_share_of_the_motion_along_the_path": 0.99, "atoms_around_the_adatom_A": "Sb 0.00 0.00 0.00; Rh 1.36 0.61 -1.97; Rh -1.37 0.61 -1.97; Rh 0.00 2.85 -2.41; Rh 1.34 -1.41 -3.68; Rh -1.34 -1.41 -3.68"}, "saddle of the descent by exchange": {"energy_over_the_terrace_site_eV": 0.767, "nearest_neighbours_A": "1 Rh at 2.49, 1 Rh at 2.52, 1 Rh at 2.73, 1 Rh at 2.77", "distance_beyond_the_edge's_row_A": -0.61, "height_over_the_edge's_row_A": 1.54, "most_displaced_atom_of_the_slab": "Rh, by 1.24 Å, with its neighbours 1 Rh at 2.39, 1 Rh at 2.43, 1 Sb at 2.49, 1 Rh at 2.73 Å", "adatom's_Bader_charge_e": 0.39, "adatom's_Hirshfeld_moment_muB": 0.0, "change_in_the_work_function_eV": -0.13, "adatom's_rough_share_of_the_motion_along_the_path": 0.3, "atoms_around_the_adatom_A": "Sb 0.00 0.00 0.00; Rh 1.06 -1.93 -1.17; Rh -0.97 1.44 -1.82; Rh -2.20 -0.92 -1.33; Rh 1.72 1.31 -1.73; Rh 3.25 -0.87 -1.33; Rh -0.92 -0.67 -3.57; Rh 1.72 -0.69 -3.52"}, "site at the step's foot": {"energy_over_the_terrace_site_eV": -1.05, "nearest_neighbours_A": "2 Rh at 2.65, 2 Rh at 2.69, 1 Rh at 2.70", "distance_beyond_the_edge's_row_A": 2.33, "height_over_the_edge's_row_A": 0.11, "most_displaced_atom_of_the_slab": "Rh, by 0.08 Å", "adatom's_Bader_charge_e": 0.44, "adatom's_Hirshfeld_moment_muB": 0.0, "change_in_the_work_function_eV": -0.07, "atoms_around_the_adatom_A": "Sb 0.00 0.00 0.00; Rh -1.38 0.24 -2.25; Rh 1.38 0.24 -2.25; Rh -1.35 2.26 -0.53; Rh 1.35 2.26 -0.53; Rh 0.00 -2.03 -1.78; Rh 0.00 2.50 -2.76; Rh 2.69 -2.03 -1.86; Rh -2.69 -2.03 -1.86"}, "saddle along the step's foot": {"energy_over_the_terrace_site_eV": -0.486, "nearest_neighbours_A": "1 Rh at 2.52, 1 Rh at 2.62, 1 Rh at 2.74, 1 Rh at 2.89", "distance_beyond_the_edge's_row_A": 2.79, "height_over_the_edge's_row_A": 0.04, "most_displaced_atom_of_the_slab": "Rh, by 0.15 Å", "adatom's_Bader_charge_e": 0.44, "adatom's_Hirshfeld_moment_muB": 0.0, "change_in_the_work_function_eV": -0.09, "adatom's_rough_share_of_the_motion_along_the_path": 0.95, "atoms_around_the_adatom_A": "Sb 0.00 0.00 0.00; Rh 0.35 0.74 -2.39; Rh -1.04 -1.58 -1.82; Rh 0.34 2.66 -0.57; Rh 1.67 -1.54 -1.79; Rh -2.36 0.69 -2.24; Rh -2.34 2.69 -0.58; Rh 3.03 0.69 -2.25; Rh 3.02 2.70 -0.59; Rh 0.33 -3.86 -1.43; Rh -1.00 2.96 -2.79"}}, "clean_surface": {"work_function_eV": {"PBEsol": 5.1, "r²SCAN+rVV10": 5.03, "RPBE": 4.79}, "largest_Hirshfeld_moment_of_an_atom_muB": {"PBEsol": 0.0, "r²SCAN+rVV10": 0.74, "RPBE": 0.0}}, "free_atom": {"moment_muB": {"PBEsol": 3.0, "r²SCAN+rVV10": 3.0, "RPBE": 3.0}}, "notes_on_the_results": {"doubts": ["The clean slab is magnetic in r²SCAN+rVV10 (up to 0.74 μB on an atom), but not in PBEsol and RPBE. That magnetism may be an error of the functional, which its values then carry."]}, "run_times": ["r²SCAN+rVV10 relaxation of a bulk metal in the DFT code (1 atoms): 9 s on 8 vCPUs (AMD EPYC).", "r²SCAN+rVV10 relaxation of a clean slab (80 atoms): 2,381 s on 16 vCPUs (AMD EPYC).", "PBEsol relaxation of a bulk metal in the DFT code (1 atoms): 8 s on 8 vCPUs (AMD EPYC).", "PBEsol relaxation of a clean slab, 2 runs (80 atoms): 177 to 420 s each on 16 vCPUs (AMD EPYC).", "search for sites and paths on the learned potential PET-MAD-S v1.6.0 (81 atoms): 410 s on 8 vCPUs (Intel Xeon).", "PBEsol single points that steer the search in the DFT code, 4 runs (81 atoms): 17 to 22 s each on one H100.", "search for sites and paths on the learned potential PET-MAD-S v1.6.0, corrected to the DFT points so far, 3 runs (81 atoms): 304 to 370 s each on 8 vCPUs (AMD EPYC, Intel Xeon).", "PBEsol points that settle a minimum, and its search for lower states, in the DFT code, 4 runs (81 atoms): 31 to 39 s each on one H100.", "PBEsol points that settle a saddle, and its search for lower states, in the DFT code, 4 runs (81 atoms): 36 to 77 s each on one H100.", "PBEsol single point of a clean slab, with the search for lower states, in the DFT code (80 atoms): 501 s on 16 vCPUs (AMD EPYC).", "PBEsol states of a free atom in the DFT code (1 atoms): 12 s on 8 vCPUs (AMD EPYC).", "PBEsol single points for the adatom's vibrations in the DFT code, 6 runs (81 atoms): 19 to 32 s each on one H100.", "r²SCAN+rVV10 single point of a clean slab, with the search for lower states, in the DFT code (80 atoms): 631 s on 16 vCPUs (AMD EPYC).", "r²SCAN+rVV10 states of a free atom in the DFT code (1 atoms): 40 s on 8 vCPUs (AMD EPYC).", "r²SCAN+rVV10 points that settle a minimum, and its search for lower states, in the DFT code, 3 runs (81 atoms): 41 to 45 s each on one H100.", "r²SCAN+rVV10 points that settle a saddle, and its search for lower states, in the DFT code, 4 runs (81 atoms): 48 to 57 s each on one H100.", "RPBE relaxation of a bulk metal in the DFT code (1 atoms): 8 s on 8 vCPUs (AMD EPYC).", "RPBE relaxation of a clean slab, 2 runs (80 atoms): 194 to 525 s each on 16 vCPUs (AMD EPYC).", "RPBE single point of a clean slab, with the search for lower states, in the DFT code (80 atoms): 476 s on 16 vCPUs (AMD EPYC).", "RPBE states of a free atom in the DFT code (1 atoms): 14 s on 8 vCPUs (AMD EPYC).", "RPBE points that settle a minimum, and its search for lower states, in the DFT code, 3 runs (81 atoms): 33 to 36 s each on one H100.", "RPBE points that settle a saddle, and its search for lower states, in the DFT code, 4 runs (81 atoms): 35 to 55 s each on one H100."]}